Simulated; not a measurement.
{"material": "amorphous SiO₂/largely crystalline HfO₂ with an oxide layer of Mg, at 10.9×10¹⁴ cations/cm²", "family": "thinner and thicker dipole layers between amorphous silica and largely crystalline hafnia", "design": {"dopant": "Mg", "codopant": null, "share": 50, "cations": 12}, "added_cations_1e14_per_cm2": {"Mg": 10.88}, "method": "Learned potentials made this structure. NEP89 quenched the two films, and PET-MAD relaxed them, and then, with every mass set to 25 u, melted the middle of the stack at 5000 K, held it at 3200 K for 4.5 ps, cooled it to 1400 K in 9 ps and then to 100 K, and relaxed it. r²SCAN at 500 eV (PAW, Γ point, dipole correction) then relaxed it for up to 12 steps, towards 0.12 eV/Å. Atoms tagged 0 stayed where the potentials put them, and those tagged 2 moved as one body. The undoped stacks' and crystalline oxides' values were calculated beforehand in the DFT code, with the same PAW files. A threshold shift is the vacuum step of a blank, which is the same stack with a layer of HfO₂, less this stack's. The blank's layer has as many cations as this one. What HSE06 adds to the blank is taken from a blank with eight. No cell was tested for whether bonds still join the silica to the hafnia.", "check_against_measurements": "At this dose the method failed its check. With La, Al and Y, mean shifts from the blank were 0.37 V off, where predicting no shift gives 0.29, though the three came out in the measured order. From the stack with no layer, which wasn't the check's zero, they were 0.20 V off. The measured values were interpolated or scaled from other doses, and the other elements and quantities are unchecked at this one. Measured with Mg alone, in other stacks: −0.2 V (Ritzenthaler et al., ICICDT 2015) and −0.5 V (Sato et al., VLSI Symposium 2008), both at unknown doses.", "limits": "There is no silicon channel, gate metal or fixed charge, and the layer was put at the interface by hand. The potentials have no explicit long-range electrostatics. PET-MAD's energies favour large dipoles more than r²SCAN's do, so it probably exaggerates differences between layers. The slab's free faces can set its gap. The melt's height is fixed by an assumed volume for each oxide, which the added thickness mostly repeats.", "note": "This is one small glass. Its step scatters from glass to glass by 0.6 to 1.2 V, depending on the layer, so only the mean of many is a prediction. A state's shares are as the DFT code divides it among the atoms, and another division would give other shares.", "zero_of_the_shifts": "The blank only adds HfO₂ to HfO₂, which should shift nothing, yet its vacuum step lies 0.41 ± 0.05 V from that of the stack with no layer, for an unknown cause. So the zero of these shifts is unsure by about that much, and those from the blank were mostly more negative than the measured ones.", "threshold_shift_of_all_cells_V": {"mean": -0.498, "standard_error": 0.091, "cells": 128, "mean_from_the_stack_with_no_layer": -0.088}, "r2SCAN": {"vacuum_step_hafnia_less_silica_eV": -2.189, "slab_gap_eV": 3.818, "highest_filled_state_shares": {"O": 0.94, "Si": 0.04, "Hf": 0.0, "Mg": 0.01}, "lowest_empty_state_shares": {"O": 0.47, "Si": 0.01, "Hf": 0.46, "Mg": 0.06}, "threshold_shift_V": -0.133, "largest_force_left_eV_per_angstrom": 0.07, "dopants": {"Mg": {"effective_coordination_number": 4.23, "oxygen_bond_angstrom": 2.017, "share_of_its_oxygens_on_Si": 0.42, "share_of_its_oxygens_on_Hf": 0.68}}, "Si_O_Si_bridges": 42, "oxygens_on_one_Si": 13, "O_O_bonds": 0}, "structure_from_the_learned_potentials": {"cell_angstrom": [10.5, 10.5, 29.0], "elements": "O O O O O Si Si O Si Si Si Si O O O O O O Si O O O Si O Si Si O Si Si O O O O O O Si O O O O Si O O O O Si Si Si O O O Si Si Si O O O O O O O Si O O O Si O O Si Si O O Hf Hf O Hf Hf O Hf O O O O O Hf O O O O Hf O O Hf Hf Hf Hf Hf O Hf O O Hf Hf O O O O O O O O Hf O O Hf O Hf O O O O O Hf O O Hf O O O O O Hf O O O O Hf O Hf O O O Hf O O Mg O Mg O O Mg O O O Mg O Mg Mg O Mg O Mg Mg Mg O O Mg Mg", "tags": "111000101010110100111100010011000101110011101011010100111101110001110000212121122211121111122121111122212111222222222221211111122122211121121222111111111111111111111111", "positions_angstrom": [[7.672, 0.236, 10.414], [1.103, 7.878, 9.575], [9.42, 8.616, 12.855], [3.056, 2.138, 5.373], [9.836, 2.84, 7.665], [6.588, 8.017, 8.622], [0.222, 3.805, 13.479], [6.633, 6.939, 7.418], [2.646, 8.233, 9.325], [5.746, 5.693, 6.93], [6.19, 3.236, 11.438], [9.728, 3.36, 6.111], [9.844, 9.398, 10.369], [3.727, 9.622, 13.61], [7.892, 8.933, 8.467], [2.34, 1.52, 11.616], [4.562, 0.267, 6.54], [6.863, 2.815, 7.605], [6.185, 6.258, 11.274], [3.767, 2.097, 14.136], [7.721, 2.552, 11.717], [6.542, 7.307, 10.084], [1.737, 2.535, 6.206], [1.404, 1.349, 7.282], [3.181, 6.99, 6.785], [0.638, 6.359, 10.04], [0.522, 5.616, 8.614], [4.098, 9.515, 7.406], [10.347, 9.494, 11.941], [1.512, 4.674, 13.985], [2.936, 9.624, 8.558], [5.341, 8.984, 8.296], [10.031, 4.957, 6.236], [10.373, 0.632, 12.121], [1.696, 6.51, 6.384], [0.816, 1.749, 11.369], [3.461, 8.117, 10.718], [3.187, 7.071, 13.011], [3.284, 7.019, 8.42], [5.412, 4.876, 8.291], [2.491, 8.529, 13.396], [0.438, 1.785, 9.784], [6.984, 4.812, 11.139], [1.871, 3.975, 6.975], [5.358, 3.818, 12.734], [6.883, 3.196, 6.011], [3.285, 6.648, 11.43], [4.849, 3.272, 14.159], [3.531, 8.483, 6.284], [0.238, 3.251, 11.927], [0.426, 2.668, 5.25], [2.436, 4.628, 15.326], [5.512, 3.273, 8.405], [0.095, 1.511, 8.238], [9.818, 6.078, 10.837], [9.422, 4.818, 13.445], [1.98, 5.872, 10.905], [2.46, 0.168, 16.226], [6.562, 4.777, 5.881], [5.63, 1.448, 11.844], [7.363, 0.114, 13.194], [8.743, 9.998, 9.358], [9.449, 0.382, 8.14], [4.343, 6.039, 6.205], [8.344, 2.953, 5.403], [7.196, 0.944, 11.806], [5.539, 2.987, 9.969], [2.084, 8.322, 14.951], [0.892, 5.282, 7.076], [4.426, 1.811, 6.163], [4.299, 2.592, 7.586], [5.72, 2.302, 5.315], [7.397, 1.777, 23.32], [0.504, 8.129, 19.589], [2.144, 0.633, 23.739], [9.091, 5.276, 18.084], [3.896, 1.784, 23.319], [5.459, 7.015, 19.493], [10.237, 2.528, 16.36], [2.141, 5.887, 23.747], [0.394, 3.037, 21.74], [9.144, 8.326, 23.688], [5.577, 4.266, 20.134], [7.286, 4.033, 18.091], [3.897, 2.829, 19.576], [5.649, 0.633, 23.742], [0.838, 8.962, 17.807], [8.964, 1.603, 19.596], [3.802, 1.506, 17.957], [5.555, 0.199, 18.278], [0.284, 1.154, 17.826], [0.392, 5.562, 21.932], [3.892, 7.037, 23.317], [1.972, 5.194, 18.36], [9.145, 9.694, 22.21], [3.918, 9.314, 15.714], [5.791, 5.333, 18.52], [2.045, 1.686, 19.701], [8.622, 6.058, 14.933], [5.774, 1.808, 19.406], [9.142, 5.885, 23.75], [0.393, 1.78, 23.32], [5.645, 9.698, 22.214], [0.318, 3.824, 18.048], [5.644, 5.889, 23.746], [2.13, 9.442, 20.048], [9.184, 4.254, 20.026], [2.197, 4.192, 20.079], [7.396, 0.312, 21.922], [5.643, 3.075, 23.694], [9.145, 3.072, 23.702], [2.143, 9.7, 22.21], [2.141, 8.328, 23.683], [0.393, 8.288, 21.73], [7.395, 7.034, 23.319], [0.393, 0.315, 21.924], [9.144, 4.444, 22.227], [7.403, 3.034, 21.741], [5.64, 8.329, 23.689], [5.546, 9.587, 20.041], [3.895, 8.289, 21.731], [5.442, 0.111, 16.096], [0.139, 2.606, 19.699], [9.746, 6.641, 16.445], [2.525, 6.932, 19.17], [2.062, 0.19, 18.216], [2.08, 3.299, 16.188], [7.399, 8.284, 21.732], [3.893, 5.561, 21.934], [0.164, 6.293, 18.9], [3.897, 0.315, 21.926], [5.644, 4.449, 22.224], [2.146, 3.074, 23.694], [3.962, 4.427, 18.13], [7.264, 9.601, 17.948], [2.11, 5.868, 16.353], [0.392, 7.036, 23.316], [6.864, 5.338, 15.465], [3.941, 8.227, 19.683], [9.143, 0.628, 23.74], [9.258, 9.11, 19.853], [7.396, 5.561, 21.933], [2.141, 4.447, 22.223], [3.896, 3.037, 21.737], [7.745, 7.852, 14.975], [0.93, 7.6, 16.316], [9.148, 4.253, 16.217], [8.973, 4.49, 11.453], [0.043, 2.525, 14.431], [7.563, 6.664, 18.21], [7.337, 3.497, 16.197], [6.442, 6.954, 12.729], [3.908, 9.362, 17.971], [5.05, 7.675, 15.948], [3.383, 1.838, 16.031], [4.624, 5.814, 11.169], [9.008, 0.092, 18.356], [3.821, 0.895, 12.552], [1.4, 9.007, 12.316], [7.441, 2.871, 19.788], [4.065, 4.628, 14.844], [7.298, 8.265, 19.651], [6.932, 8.023, 16.702], [5.446, 6.377, 14.497], [6.061, 2.685, 15.05], [8.416, 1.635, 16.323], [6.998, 0.901, 15.052], [7.589, 8.606, 13.209]]}, "structure_after_r2SCAN": {"cell_angstrom": [10.5, 10.5, 29.0], "elements": "O O O O O Si Si O Si Si Si Si O O O O O O Si O O O Si O Si Si O Si Si O O O O O O Si O O O O Si O O O O Si Si Si O O O Si Si Si O O O O O O O Si O O O Si O O Si Si O O Hf Hf O Hf Hf O Hf O O O O O Hf O O O O Hf O O Hf Hf Hf Hf Hf O Hf O O Hf Hf O O O O O O O O Hf O O Hf O Hf O O O O O Hf O O Hf O O O O O Hf O O O O Hf O Hf O O O Hf O O Mg O Mg O O Mg O O O Mg O Mg Mg O Mg O Mg Mg Mg O O Mg Mg", "tags": "111000101010110100111100010011000101110011101011010100111101110001110000212121122211121111122121111122212111222222222221211111122122211121121222111111111111111111111111", "positions_angstrom": [[7.666, 0.238, 10.396], [1.103, 7.883, 9.572], [9.447, 8.615, 12.849], [3.056, 2.138, 5.373], [9.836, 2.84, 7.665], [6.588, 8.017, 8.622], [0.195, 3.834, 13.398], [6.633, 6.939, 7.418], [2.644, 8.232, 9.315], [5.746, 5.693, 6.93], [6.194, 3.233, 11.418], [9.728, 3.36, 6.111], [9.838, 9.402, 10.355], [3.723, 9.632, 13.536], [7.892, 8.933, 8.467], [2.341, 1.549, 11.573], [4.562, 0.267, 6.54], [6.863, 2.815, 7.605], [6.191, 6.244, 11.244], [3.72, 2.135, 14.048], [7.727, 2.554, 11.696], [6.553, 7.318, 10.084], [1.737, 2.535, 6.206], [1.404, 1.349, 7.282], [3.181, 6.99, 6.785], [0.638, 6.366, 10.032], [0.522, 5.616, 8.614], [4.098, 9.515, 7.406], [10.354, 9.499, 11.916], [1.481, 4.712, 13.894], [2.936, 9.624, 8.558], [5.341, 8.984, 8.296], [10.031, 4.957, 6.236], [10.391, 0.634, 12.113], [1.696, 6.51, 6.384], [0.815, 1.756, 11.345], [3.47, 8.112, 10.702], [3.213, 7.073, 12.984], [3.284, 7.019, 8.42], [5.412, 4.876, 8.291], [2.496, 8.534, 13.325], [0.424, 1.781, 9.775], [6.988, 4.803, 11.084], [1.871, 3.975, 6.975], [5.383, 3.848, 12.709], [6.883, 3.196, 6.011], [3.292, 6.641, 11.403], [4.814, 3.292, 14.103], [3.531, 8.483, 6.284], [0.23, 3.266, 11.858], [0.426, 2.668, 5.25], [2.395, 4.65, 15.239], [5.512, 3.273, 8.405], [0.095, 1.511, 8.238], [9.809, 6.101, 10.821], [9.384, 4.824, 13.362], [1.977, 5.873, 10.899], [2.416, 0.188, 16.125], [6.562, 4.777, 5.881], [5.634, 1.461, 11.838], [7.363, 0.113, 13.159], [8.74, 10.001, 9.343], [9.449, 0.382, 8.14], [4.343, 6.039, 6.205], [8.344, 2.953, 5.403], [7.195, 0.953, 11.78], [5.53, 2.974, 9.963], [2.06, 8.338, 14.872], [0.892, 5.282, 7.076], [4.426, 1.811, 6.163], [4.299, 2.592, 7.586], [5.72, 2.302, 5.315], [7.344, 1.778, 23.199], [0.456, 8.137, 19.473], [2.092, 0.634, 23.618], [9.038, 5.285, 17.978], [3.844, 1.784, 23.198], [5.39, 7.018, 19.353], [10.185, 2.541, 16.257], [2.088, 5.888, 23.626], [0.341, 3.037, 21.62], [9.092, 8.327, 23.568], [5.525, 4.283, 20.013], [7.249, 4.044, 17.993], [3.854, 2.85, 19.453], [5.596, 0.634, 23.622], [0.783, 8.971, 17.696], [8.931, 1.61, 19.508], [3.756, 1.518, 17.86], [5.501, 0.212, 18.178], [0.238, 1.17, 17.73], [0.339, 5.563, 21.811], [3.839, 7.038, 23.196], [1.907, 5.218, 18.257], [9.092, 9.695, 22.089], [3.877, 9.324, 15.643], [5.739, 5.336, 18.392], [2.005, 1.698, 19.592], [8.558, 6.065, 14.831], [5.738, 1.825, 19.291], [9.089, 5.886, 23.629], [0.341, 1.78, 23.199], [5.593, 9.699, 22.093], [0.263, 3.842, 17.934], [5.591, 5.89, 23.625], [2.078, 9.458, 19.936], [9.14, 4.261, 19.918], [2.14, 4.198, 19.958], [7.344, 0.312, 21.801], [5.591, 3.076, 23.573], [9.092, 3.072, 23.581], [2.091, 9.701, 22.09], [2.088, 8.329, 23.562], [0.34, 8.289, 21.609], [7.342, 7.035, 23.198], [0.34, 0.316, 21.803], [9.091, 4.445, 22.106], [7.351, 3.035, 21.62], [5.588, 8.33, 23.568], [5.487, 9.594, 19.93], [3.842, 8.29, 21.61], [5.393, 0.124, 16.005], [0.103, 2.617, 19.585], [9.696, 6.634, 16.336], [2.453, 6.948, 19.073], [2.006, 0.205, 18.107], [2.033, 3.321, 16.096], [7.346, 8.284, 21.612], [3.84, 5.562, 21.813], [0.1, 6.304, 18.807], [3.845, 0.316, 21.806], [5.591, 4.45, 22.103], [2.093, 3.075, 23.573], [3.911, 4.439, 18.013], [7.213, 9.622, 17.85], [2.064, 5.89, 16.26], [0.34, 7.037, 23.195], [6.809, 5.355, 15.408], [3.883, 8.231, 19.566], [9.09, 0.629, 23.619], [9.213, 9.128, 19.747], [7.343, 5.562, 21.812], [2.088, 4.448, 22.102], [3.843, 3.038, 21.616], [7.72, 7.867, 14.909], [0.856, 7.625, 16.195], [9.108, 4.262, 16.103], [8.972, 4.484, 11.367], [0.022, 2.549, 14.342], [7.523, 6.679, 18.124], [7.306, 3.503, 16.105], [6.472, 6.922, 12.701], [3.851, 9.371, 17.866], [5.013, 7.689, 15.886], [3.329, 1.857, 15.934], [4.63, 5.81, 11.139], [8.961, 0.106, 18.255], [3.812, 0.905, 12.502], [1.408, 8.994, 12.244], [7.408, 2.876, 19.674], [4.024, 4.646, 14.779], [7.248, 8.278, 19.54], [6.892, 8.04, 16.62], [5.397, 6.392, 14.431], [5.995, 2.685, 15.018], [8.37, 1.644, 16.239], [6.956, 0.901, 14.989], [7.602, 8.613, 13.142]]}, "run_times": ["melt and quench of 2 cells with the learned potential PET-MAD, 64 runs (168 atoms): 2,048 to 5,435 s each on 4 vCPUs (AMD EPYC, Intel Xeon).", "r²SCAN relaxation, 128 runs (168 atoms): 111 to 1,016 s each on 16 vCPUs (AMD EPYC, Intel Xeon).", "HSE06 single point, 4 runs (168 atoms): 385 to 671 s each on 16 vCPUs (AMD EPYC, Intel Xeon)."]}